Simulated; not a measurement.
{"formula": "La2Zn3InAl4", "space_group": "P-4m2", "property": "orbital make-up of the electronic states", "method": {"name": "r²SCAN, with Löwdin's projections of the states", "program": "our DFT code", "known_error": "In our tests on 61 crystals, our DFT code and VASP agreed within 0.05 eV on a centre and 1 point on a share nine times in ten, but another choice of orbitals often changes a share by 10 to 60% of itself, and typically moves a centre by 0.1 eV, or by 0.3 for an early metal's d and 0.7 for a metal's p."}, "notes": ["Our DFT code projects the states on free atoms' orbitals, made orthogonal by Löwdin's method, and our own script averages over energy, so counts and shares are approximate.", "A shell's centre is the mean energy of the middle 80% of its filled states, over all its element's atoms, and its marks are the means around their 10% and 90% points. Its count includes its share of the bonds, so a formally empty shell has one too.", "In our tests against measurement (in arXiv:1505.05245 and arXiv:2007.11150), r²SCAN put the d states of Zn and Cd 1.6 to 3.2 eV too high.", "Energies are from the Fermi level, and states are counted down to −12 eV, or −17 for La 5d, Zn 3d, In 5s, In 5p and Al 3p. A shell may have gaps between its marks, so its centre is a mean and needn't be a level. Weight in a distant band can pull a mark far out, and the centre too.", "Densities of states are of both spins, and are converged to about 5%, except beside narrow peaks and in dips. Those at the Fermi level are averaged over about 0.1 eV, so beside a steep edge they take in its tail.", "The rest of the states lies in shells that aren't named, such as most elements' outer s, or in no orbital, as between the atoms. Most metals' empty p shells aren't projected on, so their neighbours' counts and shares take in part of that weight.", "The d shell of La is wide enough to take in part of the neighbours' states, so its weight in the filled states and at the Fermi level can be too high.", "The f shell of La is empty in the free atom, so its count is mixed in from other states, and its weight in the filled states and at the Fermi level depends much on the projection.", "These states are calculated without spin–orbit coupling, which would split In 5p."], "structure": {"cell": {"a": 4.336, "c": 11.038}, "sites": [["La", "2g", 0, 0.5, 0.2551], ["Zn", "1a", 0, 0, 0], ["Zn", "2g", 0, 0.5, 0.6304], ["In", "1b", 0.5, 0.5, 0], ["Al", "1c", 0.5, 0.5, 0.5], ["Al", "1d", 0, 0, 0.5], ["Al", "2g", 0, 0.5, 0.8543]], "relaxed_in": "r²SCAN", "starting_structure": "a calculated one from the Alexandria database"}, "values": {"filled_shells": {"La 5d": {"electrons_per_atom": 2.5, "centre_eV": -2.24, "lower_mark_eV": -6.2, "upper_mark_eV": -0.5}, "La 4f": {"electrons_per_atom": 0.1, "centre_eV": -1.64, "lower_mark_eV": -4.7, "upper_mark_eV": -0.2}, "Zn 3d": {"electrons_per_atom": 9.9, "centre_eV": -7.75, "lower_mark_eV": -8.0, "upper_mark_eV": -7.5}, "In 5s": {"electrons_per_atom": 1.0, "centre_eV": -6.76, "lower_mark_eV": -9.1, "upper_mark_eV": -3.2}, "In 5p": {"electrons_per_atom": 2.4, "centre_eV": -3.53, "lower_mark_eV": -7.2, "upper_mark_eV": -1.1}, "Al 3p": {"electrons_per_atom": 2.5, "centre_eV": -2.92, "lower_mark_eV": -7.1, "upper_mark_eV": -0.9}}, "states_at_the_fermi_level_per_eV_per_atom": 0.24, "mean_states_per_eV_per_atom_in_ranges_from_the_fermi_level": {"−1.5 to 0 eV": 0.4, "−0.3 to 0 eV": 0.21, "0 to 0.3 eV": 0.25, "0 to 1.5 eV": 0.45}, "shares_at_the_fermi_level_percent": {"La 5d": 37, "Al 3p": 33, "La 4f": 7, "In 5p": 5, "Zn 3d": 1, "In 5s": 1, "the rest": 17}, "states_at_the_fermi_level_per_eV_per_atom_of_its_element": {"La 5d": 0.44, "La 4f": 0.083, "Zn 3d": 0.009, "In 5s": 0.019, "In 5p": 0.12, "Al 3p": 0.2}}, "ground_state": {"method": "r²SCAN", "program": "our DFT code", "energy_above_hull_meV_per_atom": 24, "magnetic_order": "none"}, "notes_on_the_results": {"notes": ["Within 1.5 eV of the Fermi level the density of states, per eV and atom and averaged over about 0.1 eV, is highest (0.85) at the upper end of that range. Within 1.5 eV of the Fermi level it is lowest (0.17) at +0.40 eV."]}, "run_times": {"this_property": ["Our DFT code, r²SCAN single point with density of states (10 atoms, 256 k-points, 1,350-point k-mesh for the density of states): 21 s on 16 vCPUs (AMD EPYC)."]}}